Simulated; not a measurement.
{"formula": "SrCa2Mg3", "space_group": "P4/mmm", "property": "electric field gradients and quadrupole couplings", "method": {"name": "r²SCAN", "program": "dft", "known_error": "In our tests on 74 crystals, 83 quadrupole couplings of various elements lay typically 10% from the measured ones, and within 25% four times in five, though small ones can be far off."}, "notes": ["The gradients are for atoms at rest. Vzz is the tensor's principal value of largest size. A coupling is the size of eQVzz/h, for the isotope's tabulated quadrupole moment Q (Stone, IAEA, INDC(NDS)-0833, 2021). A site's number counts its element's sites in the structure's order."], "caution": "Some of these results are doubtful; see the notes after them.", "structure": {"cell": {"a": 4.044, "c": 12.182}, "sites": [["Sr", "1a", 0, 0, 0], ["Ca", "2g", 0, 0, 0.3389], ["Mg", "1d", 0.5, 0.5, 0.5], ["Mg", "2h", 0.5, 0.5, 0.1841]], "relaxed_in": "r²SCAN", "starting_structure": "a calculated one from the Alexandria database"}, "values": {"sites": {"Sr": {"Vzz_1e21_V_per_m2": -1.64, "asymmetry": 0.0, "isotope": "87Sr", "quadrupole_coupling_size_MHz": 12.1, "highest_NQR_line_MHz": 2.01}, "Ca": {"Vzz_1e21_V_per_m2": 0.3, "asymmetry": 0.0, "isotope": "43Ca", "quadrupole_coupling_size_MHz": 0.3, "highest_NQR_line_MHz": 0.064}, "Mg1": {"Vzz_1e21_V_per_m2": -0.16, "asymmetry": 0.0, "Vzz_axis": "along c (towards a neighbouring Mg)", "isotope": "25Mg", "quadrupole_coupling_size_MHz": 0.783, "highest_NQR_line_MHz": 0.235}, "Mg2": {"Vzz_1e21_V_per_m2": -0.02}}}, "ground_state": {"method": "r²SCAN", "program": "dft", "energy_above_hull_meV_per_atom": 34, "magnetic_order": "none"}, "notes_on_the_results": {"notes": ["At Mg1, a coarser mesh of k-points changes the gradient by 19%.", "At Mg2, a coarser mesh of k-points changes the gradient by 87%.", "At Sr and Ca, a coarser mesh of k-points may change the gradient by up to a quarter, or by 0.04 × 10²¹ V/m² where it is small.", "At Mg2 the asymmetry comes out as 0.00, with Vzz along c, and 25Mg's coupling and highest NQR line as 0.074 and 0.022 MHz. Only Vzz is given as a value, and it shows only that the gradient is near zero, since in a metal so small a one may be mostly the k-mesh's noise."]}, "run_times": {"this_property": ["r²SCAN single point with electric field gradients (6 atoms, 1,960 k-points): 7 s on 16 vCPUs (AMD EPYC).", "r²SCAN single point with electric field gradients (6 atoms, 968 k-points): 16 s on 4 vCPUs (AMD EPYC).", "Together these used 2.9 vCPU-minutes."]}}